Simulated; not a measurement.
{"material": "amorphous Sc₂Sn₂O₇ on 4H-SiC", "family": "amorphous insulators on GaN and silicon carbide", "design": {"channel": "4H-SiC", "host": "Sc", "guest": "Sn", "share": 0.5, "nitrogen": 0}, "what": "one cell of amorphous Sc₂Sn₂O₇", "formula": "Sc20Sn20O70", "method": "Quenched from the melt with the learned potential PET-MAD, which also gave the vibrations, and relaxed with its cell in r²SCAN (our DFT code). The gap with vibrations is from one snapshot, so its difference from the gap at rest is noisy. A gap is at Γ. It passes over one filled level for every 20 anions, and up to as many empty ones that are spread over fewer than ten atoms. The optical permittivity is from r²SCAN in VASP.", "check_against_measurements": {"summary": "Barriers for holes were compared with 18 photoemission values from three groups, mostly of simple oxides on GaN. A change of insulator within one group's values was 0.63 eV off, against 1.03 eV for predicting no change, but among the metal oxides alone it was hardly better than predicting no change. Barriers for electrons failed the same check (1.6 eV off, no better than no change), and oxynitrides, the interface's own dipole and the other properties are unchecked.", "properties": {"barrier for holes": {"bar": "missed, with an error in a change of 0.63 eV, where 0.5 was allowed and predicting no change gives 1.03", "least_change_taken_as_resolved": "0.65 eV"}}, "failed": {"barrier for electrons": "an error in a change of 1.63 eV, against a bar of 0.50 and 1.60 for predicting no change"}}, "known_limit": "Against 12 measured cases on GaN and SiC, ten of this method's conduction edges were within about 0.8 eV, as often high as low. MgO's was about 3 eV too low, and that of an oxide of Al and Ti 1.5 eV too high. So a change in the barrier for electrons between insulators was no better than predicting none.", "caveats": ["By our own rule, a cell is partly crystallised if its cations' strongest Bragg peak is over half a perfect crystal's. Glassy ones have 0.15 to 0.4 of it, and some lie between.", "The hybrid's gaps of these glasses can miss those of real films by about 2 eV either way. Silica's is 9.9 eV against a measured 8.9 (Afanas'ev and Stesmans, 2000), and MgO's barriers on GaN are 2.3 eV for holes and 0.1 for electrons, against a measured 1.2 and 2.8 (Supardan and colleagues, 2019)."], "quench_ps": 14.7, "partly_crystallised": false, "density_g_cm3": 4.985, "optical_permittivity_zz": 3.947, "gap_ev": {"r2scan": 2.793, "hse06": 3.792, "dielectric_dependent_pbe0": 4.563, "dielectric_dependent_pbe0_with_vibrations": 4.204}, "cations": {"Sc": {"anions_around": 5.85, "median_bond_angstrom": 2.115}, "Sn": {"anions_around": 5.75, "median_bond_angstrom": 2.062}}, "largest_force_left_ev_angstrom": 0.032, "structure_from_learned_potential": {"lattice_angstrom": [[11.379, 0.0, 0.0], [0.0, 11.379, 0.0], [0.0, 0.0, 11.379]], "sites_fractional": [["Sc", 0.0127, 0.7023, 0.9016], ["O", 0.4211, 0.1619, 0.7001], ["O", 0.0661, 0.7817, 0.2711], ["Sn", 0.4912, 0.6226, 0.8479], ["O", 0.1573, 0.6073, 0.8423], ["Sn", 0.7344, 0.0299, 0.9799], ["O", 0.2096, 0.9594, 0.6901], ["O", 0.3507, 0.3158, 0.3334], ["Sn", 0.7364, 0.6957, 0.9195], ["O", 0.0121, 0.0429, 0.544], ["O", 0.2774, 0.9737, 0.2071], ["O", 0.9614, 0.2721, 0.5354], ["O", 0.4014, 0.3641, 0.5599], ["Sn", 0.202, 0.5481, 0.0009], ["O", 0.7742, 0.0582, 0.5706], ["Sc", 0.1269, 0.6341, 0.3463], ["O", 0.8394, 0.5024, 0.5973], ["Sn", 0.408, 0.3421, 0.7348], ["O", 0.0231, 0.5436, 0.234], ["O", 0.3754, 0.1986, 0.1226], ["Sn", 0.1866, 0.8377, 0.151], ["O", 0.4767, 0.1159, 0.3464], ["O", 0.5768, 0.7373, 0.4679], ["Sn", 0.6376, 0.3592, 0.9678], ["O", 0.0891, 0.3594, 0.3791], ["Sc", 0.5627, 0.0353, 0.4955], ["O", 0.1919, 0.2314, 0.5858], ["Sc", 0.7616, 0.919, 0.7107], ["O", 0.0693, 0.4312, 0.0197], ["Sn", 0.2977, 0.0796, 0.6007], ["O", 0.871, 0.6974, 0.0348], ["O", 0.5133, 0.7666, 0.2543], ["Sn", 0.0892, 0.3823, 0.1967], ["Sc", 0.9166, 0.7014, 0.2057], ["Sn", 0.315, 0.1243, 0.2748], ["O", 0.6019, 0.9317, 0.6384], ["Sc", 0.1193, 0.3377, 0.7192], ["Sc", 0.9689, 0.3037, 0.9385], ["O", 0.5652, 0.7174, 0.9873], ["O", 0.8375, 0.8472, 0.3112], ["O", 0.0271, 0.193, 0.7898], ["O", 0.2622, 0.3146, 0.8324], ["Sc", 0.0465, 0.0375, 0.8971], ["O", 0.3179, 0.8266, 0.018], ["O", 0.2926, 0.7072, 0.2263], ["Sn", 0.4332, 0.7082, 0.1114], ["Sc", 0.2458, 0.3996, 0.4759], ["O", 0.984, 0.0772, 0.3184], ["O", 0.0934, 0.7254, 0.6455], ["O", 0.5726, 0.3217, 0.7959], ["Sc", 0.2777, 0.1948, 0.9688], ["Sc", 0.6091, 0.0897, 0.2194], ["O", 0.6506, 0.9664, 0.3647], ["Sc", 0.039, 0.8965, 0.6549], ["O", 0.8999, 0.0914, 0.0042], ["O", 0.18, 0.4717, 0.6213], ["Sc", 0.6401, 0.187, 0.7015], ["O", 0.3717, 0.5947, 0.9849], ["O", 0.5496, 0.4923, 0.4156], ["O", 0.8748, 0.8216, 0.6106], ["O", 0.3646, 0.6921, 0.5494], ["Sn", 0.9077, 0.1494, 0.6563], ["Sn", 0.6695, 0.7946, 0.3284], ["O", 0.6498, 0.9595, 0.1117], ["O", 0.8036, 0.346, 0.9196], ["O", 0.5959, 0.2091, 0.5277], ["O", 0.1068, 0.1857, 0.004], ["O", 0.7085, 0.4377, 0.1133], ["Sn", 0.0235, 0.1066, 0.149], ["Sc", 0.9161, 0.4362, 0.4564], ["O", 0.9846, 0.4152, 0.7962], ["O", 0.4666, 0.3698, 0.9986], ["O", 0.4833, 0.5421, 0.2016], ["O", 0.9487, 0.2782, 0.1496], ["O", 0.6927, 0.072, 0.8184], ["Sn", 0.418, 0.3732, 0.1671], ["O", 0.2485, 0.0424, 0.9026], ["Sc", 0.9296, 0.6575, 0.6122], ["Sc", 0.8176, 0.4462, 0.7627], ["O", 0.7629, 0.1387, 0.2842], ["Sc", 0.7788, 0.2877, 0.1963], ["O", 0.9944, 0.5988, 0.457], ["Sc", 0.8339, 0.0102, 0.3945], ["O", 0.2539, 0.4393, 0.1394], ["O", 0.9264, 0.998, 0.7599], ["O", 0.792, 0.4029, 0.3356], ["O", 0.6702, 0.195, 0.0616], ["Sn", 0.5089, 0.3162, 0.4259], ["O", 0.3925, 0.5185, 0.7499], ["O", 0.2344, 0.0863, 0.4291], ["Sn", 0.4898, 0.7976, 0.6165], ["O", 0.1548, 0.2051, 0.2328], ["O", 0.6552, 0.5317, 0.879], ["O", 0.5748, 0.3155, 0.2559], ["O", 0.8687, 0.6404, 0.8028], ["Sn", 0.6524, 0.4983, 0.2694], ["O", 0.0866, 0.8584, 0.8523], ["O", 0.2728, 0.5483, 0.3971], ["Sc", 0.4269, 0.6419, 0.386], ["O", 0.7454, 0.6456, 0.2653], ["O", 0.408, 0.9539, 0.5392], ["Sc", 0.2414, 0.6271, 0.6764], ["O", 0.7889, 0.2733, 0.6986], ["O", 0.0675, 0.9521, 0.0749], ["O", 0.1114, 0.6929, 0.0537], ["Sn", 0.0791, 0.1758, 0.4374], ["O", 0.5958, 0.7135, 0.7391], ["O", 0.3674, 0.7626, 0.7705], ["Sn", 0.2659, 0.8778, 0.8535], ["O", 0.7626, 0.8669, 0.8881]]}, "structure_after_r2scan": {"lattice_angstrom": [[11.369, 0.063, -0.233], [0.063, 11.339, 0.169], [-0.233, 0.169, 11.36]], "sites_fractional": [["Sc", 0.007, 0.7029, 0.905], ["O", 0.4206, 0.1639, 0.7137], ["O", 0.0674, 0.7796, 0.2654], ["Sn", 0.487, 0.6236, 0.8542], ["O", 0.149, 0.6068, 0.835], ["Sn", 0.742, 0.0299, 0.9807], ["O", 0.2118, 0.9608, 0.6874], ["O", 0.3559, 0.3088, 0.341], ["Sn", 0.734, 0.6945, 0.918], ["O", 0.0014, 0.0486, 0.5379], ["O", 0.2194, 0.9992, 0.2009], ["O", 0.9733, 0.2805, 0.5484], ["O", 0.4064, 0.3758, 0.5684], ["Sn", 0.202, 0.5409, 0.9923], ["O", 0.7694, 0.0612, 0.5674], ["Sc", 0.1306, 0.6345, 0.348], ["O", 0.8427, 0.5086, 0.5919], ["Sn", 0.4023, 0.3443, 0.743], ["O", 0.0268, 0.5446, 0.233], ["O", 0.3726, 0.1978, 0.1239], ["Sn", 0.183, 0.8336, 0.1449], ["O", 0.4756, 0.0803, 0.3277], ["O", 0.5758, 0.7416, 0.4734], ["Sn", 0.6393, 0.359, 0.9689], ["O", 0.0868, 0.3602, 0.3807], ["Sc", 0.5682, 0.0283, 0.4881], ["O", 0.1994, 0.2324, 0.5866], ["Sc", 0.766, 0.9197, 0.711], ["O", 0.0665, 0.4311, 0.0164], ["Sn", 0.3049, 0.0811, 0.6048], ["O", 0.8712, 0.6906, 0.0376], ["O", 0.52, 0.7654, 0.2546], ["Sn", 0.0878, 0.3837, 0.1943], ["Sc", 0.9129, 0.6987, 0.2124], ["Sn", 0.3141, 0.1253, 0.2783], ["O", 0.6044, 0.9304, 0.6403], ["Sc", 0.107, 0.337, 0.7107], ["Sc", 0.9669, 0.2981, 0.9391], ["O", 0.5654, 0.7169, 0.991], ["O", 0.8436, 0.8384, 0.3191], ["O", 0.0221, 0.1927, 0.7899], ["O", 0.2553, 0.3171, 0.8324], ["Sc", 0.0426, 0.0342, 0.8964], ["O", 0.3216, 0.836, 0.0247], ["O", 0.2997, 0.7167, 0.2333], ["Sn", 0.435, 0.7074, 0.1134], ["Sc", 0.2472, 0.3977, 0.4786], ["O", 0.9891, 0.0792, 0.3154], ["O", 0.0962, 0.731, 0.6308], ["O", 0.5706, 0.3229, 0.7986], ["Sc", 0.2781, 0.1908, 0.9659], ["Sc", 0.614, 0.0827, 0.2165], ["O", 0.6633, 0.96, 0.3658], ["Sc", 0.0406, 0.8996, 0.6503], ["O", 0.9034, 0.0978, 0.9993], ["O", 0.174, 0.4737, 0.6152], ["Sc", 0.6291, 0.1879, 0.7032], ["O", 0.3678, 0.5995, 0.9862], ["O", 0.5604, 0.5005, 0.4186], ["O", 0.8745, 0.8274, 0.6043], ["O", 0.3653, 0.6941, 0.5504], ["Sn", 0.8985, 0.1553, 0.654], ["Sn", 0.6753, 0.7889, 0.3369], ["O", 0.6592, 0.9567, 0.1096], ["O", 0.8017, 0.3464, 0.9147], ["O", 0.5758, 0.2001, 0.526], ["O", 0.1115, 0.1804, 0.0058], ["O", 0.7101, 0.4339, 0.1151], ["Sn", 0.0489, 0.0942, 0.1523], ["Sc", 0.9208, 0.4411, 0.4559], ["O", 0.98, 0.414, 0.793], ["O", 0.4675, 0.3695, 0.9988], ["O", 0.4843, 0.5395, 0.1991], ["O", 0.9531, 0.275, 0.1455], ["O", 0.6963, 0.0729, 0.8172], ["Sn", 0.4189, 0.3701, 0.1661], ["O", 0.2448, 0.0394, 0.9011], ["Sc", 0.9318, 0.6623, 0.6033], ["Sc", 0.8135, 0.4492, 0.7574], ["O", 0.7636, 0.1371, 0.2931], ["Sc", 0.7888, 0.2817, 0.1989], ["O", 0.9898, 0.6066, 0.447], ["Sc", 0.8442, 0.0054, 0.3993], ["O", 0.2549, 0.4397, 0.1404], ["O", 0.9275, 0.9991, 0.7544], ["O", 0.797, 0.3975, 0.3368], ["O", 0.6732, 0.1944, 0.0641], ["Sn", 0.5106, 0.3328, 0.435], ["O", 0.3859, 0.5199, 0.758], ["O", 0.236, 0.087, 0.4325], ["Sn", 0.4894, 0.7994, 0.6193], ["O", 0.1586, 0.2158, 0.2376], ["O", 0.6508, 0.532, 0.8833], ["O", 0.5729, 0.3166, 0.2655], ["O", 0.8636, 0.6428, 0.8017], ["Sn", 0.6547, 0.4937, 0.2673], ["O", 0.0865, 0.8545, 0.844], ["O", 0.2796, 0.5459, 0.3963], ["Sc", 0.4285, 0.6478, 0.3887], ["O", 0.7456, 0.6412, 0.2706], ["O", 0.4101, 0.9563, 0.5427], ["Sc", 0.2387, 0.6271, 0.6745], ["O", 0.7768, 0.2787, 0.6874], ["O", 0.0527, 0.9384, 0.0628], ["O", 0.1224, 0.6889, 0.0477], ["Sn", 0.0802, 0.1786, 0.4391], ["O", 0.5929, 0.7119, 0.746], ["O", 0.3655, 0.763, 0.7742], ["Sn", 0.2642, 0.8764, 0.8532], ["O", 0.7679, 0.866, 0.8897]]}, "run_times": ["r²SCAN and HSE06 on the channel's crystal in our DFT code (8 atoms): 8 s on 16 vCPUs (Intel Xeon).", "melt, quench and vibrations of the glass with PET-MAD, 6 runs (110 atoms): 2,367 to 4,949 s each on 4 vCPUs (AMD EPYC).", "r²SCAN relaxation of the glass in our DFT code, 6 runs (110 atoms): 185 to 1,303 s each on 16 vCPUs (AMD EPYC, Intel Xeon).", "levels of the glass in our DFT code, once with HSE06 and twice with dielectric-dependent PBE0, 6 runs (110 atoms): 324 to 819 s each on 16 vCPUs (AMD EPYC, Intel Xeon).", "melt and quench of the insulator on the channel with PET-MAD, 10 runs (279 atoms): 785 to 2,337 s each on 16 vCPUs (AMD EPYC, Intel Xeon).", "r²SCAN relaxation of the stack in our DFT code, 10 runs (375 atoms): 186 to 452 s each on 16 vCPUs (AMD EPYC, Intel Xeon)."]}